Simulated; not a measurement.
{"formula": "Y12Cu5Bi", "space_group": "Immm", "property": "plasma frequency and Fermi velocity", "method": {"name": "r²SCAN", "program": "The DFT code and BoltzTraP2 26.3.1", "known_error": "In our tests on 28 metals, its plasma frequencies missed the measured ones by 13% in the median and were mostly too high, most of all in the magnets Fe and FeSn, at 1.7 and 2.6 times the measured."}, "notes": ["BoltzTraP2 interpolated the bands from 1530 irreducible k-points. The sums over the Fermi surface are at 300 K, without spin–orbit coupling. The plasma frequency is Drude's, unscreened. All electrons are taken to have one mean free path λ, which isn't calculated. Correlations that make electrons heavier are left out.", "These are the figures of the magnetic order that is given, and can change much with that order."], "caution": "The crystal's structure or ground state is in some doubt; see the notes after the results.", "values": {"plasma_frequency_eV": 1.44, "rms_fermi_velocity_1e5_m_per_s": 1.55, "resistivity_times_mean_free_path_1e-16_ohm_m2": 41.0, "lowest_plasma_frequency_eV": 1.35, "highest_plasma_frequency_eV": 1.53, "resistivity_times_mean_free_path_along_best_axis_1e-16_ohm_m2": 38.2, "resistivity_times_mean_free_path_along_worst_axis_1e-16_ohm_m2": 44.5, "spin_polarisation_of_current_percent": 16}, "structure": {"cell": {"a": 9.478, "b": 9.717, "c": 10.274}, "sites": [["Y", "8l", 0, 0.1944, 0.2153], ["Y", "8m", 0.3072, 0, 0.3178], ["Y", "8n", 0.286, 0.1788, 0], ["Cu", "2a", 0, 0, 0], ["Cu", "4g", 0, 0.3636, 0], ["Cu", "4j", 0.5, 0, 0.1192], ["Bi", "2c", 0.5, 0.5, 0]], "relaxed_in": "r²SCAN", "starting_structure": "a calculated one from the Alexandria database"}, "ground_state": {"method": "r²SCAN", "program": "dft", "energy_above_hull_meV_per_atom": 21, "magnetic_order": "ferromagnetic", "kind_of_order_is_decided_in_this_method": false}, "notes_on_the_results": {"notes": ["The plasma frequency is 1.53 eV along a, 1.43 along c and 1.35 along b, with a root mean square of 1.44.", "The resistivity times λ is 38.2 × 10⁻¹⁶ Ω m² along a, 40.8 along c and 44.5 along b, with a harmonic mean of 41.0.", "The mean plasma frequency is 1.10 eV for the majority spin and 0.94 eV for the minority spin, which add in squares. In these sums the two spins have 0.42 and 0.46 states per eV and atom, with root-mean-square velocities of 1.71 and 1.39 × 10⁵ m/s. With one relaxation time, the current's spin polarisation is 16%, in favour of the majority spin.", "The remaining notes are on the crystal's structure and ground state.", "DFT often gives a metal weak moments that the real one lacks, so this one's may not be real."]}, "run_times": {"this_property": ["r²SCAN single point with band energies, 13 runs (18 atoms, 192 k-points, spin-polarised): from 89 s (bands at 38 k-points) to 3.7 min (bands at 382 k-points) on 16 vCPUs, summing to 39 min.", "BoltzTraP2, band interpolation and Boltzmann transport, 5 runs (18 atoms): from 4 s (23 bands, 38 irreducible k-points) to 20 s (24 bands, 1,530 irreducible k-points) on 4 vCPUs (AMD EPYC), summing to 42 s.", "Together these used 10 vCPU-hours."]}}